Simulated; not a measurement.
{"formula": "SnNS", "space_group": "P2_1/c", "property": "Seebeck coefficient against doping and temperature", "of": {"carriers": "electrons"}, "method": {"name": "Boltzmann equation at a constant relaxation time, on HSE06's bands with spin–orbit coupling, as our own script fitted them to its levels and r²SCAN's", "program": "The DFT code and BoltzTraP2 26.3.1", "known_error": "In our only tests with gaps over 1 eV in r²SCAN, on three oxides and TiCoSb, whose gaps reach 2.2 eV, it fell short of all 14 measured coefficients, typically by a third. Our checks add no k-points between the lines that a note describes, so a value can occasionally be off by several times what they show, above all where many bands cross near an edge, as in a supercell."}, "notes": ["Each mass is that of one parabolic band with as many electrons and the same conductivity or Seebeck coefficient.", "While one sign of carrier conducts, the coefficient depends on how the relaxation time changes with energy, and not on its length. The second set of values has scattering in proportion to the density of states, which in doped crystals missed measurements by more, nearly always falling short, and sometimes had the wrong sign.", "Doping only moves the Fermi level in the static crystal's bands, which is crude at 10²¹ per cm³. Phonon drag and polarons are left out, and whether the crystal can be so doped or so heated isn't calculated.", "The remaining notes are on the crystal's structure and ground state.", "The gap in r²SCAN+rVV10 is typically 20 to 30% too narrow, by our tests."], "caution": "Some of these results are doubtful; see the notes after them.", "structure": {"cell": {"a": 9.331, "b": 4.037, "c": 8.149, "beta": 102.59}, "sites": [["Sn", "4e", 0.1607, 0.2479, 0.1648], ["N", "4e", 0.514, 0.0841, 0.0539], ["S", "4e", 0.1194, 0.7498, 0.4046]], "relaxed_in": "r²SCAN+rVV10", "starting_structure": "a calculated one from the Alexandria database"}, "values": {"net_doping_per_cm3": [1e+18, 1e+19, 1e+20, 1e+21], "seebeck_coefficient_microvolt_per_K": {"300 K": [-500, -303, -126, -36], "600 K": [-595, -398, -210, -79], "900 K": [-659, -461, -269, -117]}, "seebeck_coefficient_with_scattering_by_density_of_states_microvolt_per_K": {"300 K": [-466, -269, -81, -9], "600 K": [-539, -341, -151, -23], "900 K": [-589, -392, -199, -45]}, "seebeck_coefficient_by_axis_microvolt_per_K": {"best conducting": {"300 K": [-500, -303, -125, -37], "600 K": [-594, -397, -210, -80], "900 K": [-658, -460, -269, -117]}, "second": {"300 K": [-500, -303, -126, -35], "600 K": [-596, -398, -211, -78], "900 K": [-659, -461, -269, -116]}, "third": {"300 K": [null, null, null, null], "600 K": [null, null, null, null], "900 K": [null, null, null, null]}}, "conductivity_over_relaxation_time_1e18_per_ohm_m_s": {"300 K": [0.1, 1.0, 9.7, 78], "600 K": [0.094, 0.94, 9.1, 75], "900 K": [0.086, 0.86, 8.4, 71]}, "conductivity_over_relaxation_time_by_axis_1e18_per_ohm_m_s": {"best conducting": {"300 K": [0.16, 1.6, 15, 120], "600 K": [0.15, 1.5, 14, 120], "900 K": [0.13, 1.3, 13, 110]}, "second": {"300 K": [0.15, 1.4, 14, 110], "600 K": [0.13, 1.3, 13, 110], "900 K": [0.12, 1.2, 12, 100]}, "third": {"300 K": [null, null, null, null], "600 K": [null, null, null, null], "900 K": [null, null, null, null]}}, "undoped_seebeck_coefficient_microvolt_per_K": {"900 K": -21}, "undoped_seebeck_coefficient_with_scattering_by_density_of_states_microvolt_per_K": {"900 K": -125}, "undoped_seebeck_coefficient_by_axis_microvolt_per_K": {"best conducting": {"900 K": -68}, "second": {"900 K": null}, "third": {"900 K": null}}, "undoped_conductivity_over_relaxation_time_1e18_per_ohm_m_s": {"900 K": 0.00016}, "undoped_conductivity_over_relaxation_time_by_axis_1e18_per_ohm_m_s": {"best conducting": {"900 K": 0.00024}, "second": {"900 K": 0.00024}, "third": {"900 K": null}}, "undoped_carriers_of_each_sign_per_cm3": {"900 K": 960000000000000.0}, "fermi_level_above_the_conduction_band_bottom_eV": {"300 K": [-0.09, -0.03, 0.06, 0.28], "600 K": [-0.23, -0.11, 0.03, 0.27], "900 K": [-0.4, -0.22, -0.03, 0.24]}, "conductivity_mass_in_electron_masses": {"300 K": [0.28, 0.28, 0.29, 0.36], "600 K": [0.3, 0.3, 0.31, 0.38], "900 K": [0.33, 0.33, 0.34, 0.4]}, "seebeck_mass_in_electron_masses": {"300 K": [1.0, 1.0, 1.0, 1.2], "600 K": [1.1, 1.1, 1.1, 1.4], "900 K": [1.2, 1.2, 1.2, 1.5]}, "highest_power_factor_over_relaxation_time_1e10_W_per_m_K2_s": {"300 K": 16, "600 K": 49, "900 K": 97}, "doping_at_that_power_factor_per_cm3": {"300 K": 2e+20, "600 K": 4e+20, "900 K": 1e+21}, "seebeck_coefficient_at_that_power_factor_microvolt_per_K": {"300 K": -86, "600 K": -123, "900 K": -117}, "with_a_coefficient_of_at_least_100_microvolt_per_K": {"highest_power_factor_over_relaxation_time_1e10_W_per_m_K2_s": {"300 K": 16}, "doping_at_that_power_factor_per_cm3": {"300 K": 2e+20}, "seebeck_coefficient_at_that_power_factor_microvolt_per_K": {"300 K": -100}}, "gap_of_these_bands_eV": 1.89}, "ground_state": {"method": "r²SCAN+rVV10", "program": "dft", "energy_above_hull_meV_per_atom": 65, "magnetic_order": "none"}, "notes_on_the_results": {"notes": ["The bands are r²SCAN's, corrected by a fit to HSE06's own levels at 48 k-points. Near the edges the fit misses a point that is left out of it by about 8 meV, on average.", "The bands have a gap of 1.89 eV, against a gap of 1.62 eV in r²SCAN with spin–orbit coupling.", "Within 0.3 eV of their bottom, the conduction bands have minima at a point near k = (0.5, 0.4, 0) (2 valleys), at a point near k = (0.33, 0, 0.21) (2 valleys, 0.09 eV higher) and at a point near k = (0.19, 0.5, −0.17) (2 valleys, 0.26 eV higher). Here k is in the reciprocal axes of the conventional cell. Valleys with a barrier of under 15 meV between them count as one. Where two bands cross, the interpolation can make the crossing look like a valley.", "The sums count the calculated bands' states within 1.2 eV of the band edges, with BoltzTraP2's limit on the Fermi function's argument (fd._FD_XMAX) set to 60. For the second set, our script finds the mean squared velocity at each energy in bins of 0.005 meV, on up to eight randomly shifted k-meshes.", "BoltzTraP2 interpolated the bands from 2,061 k-points that symmetry leaves distinct, and misses further points near the edges by about 2 meV. The crystal's lattice planes lie up to 9.1 Å apart, so each k-point near a band edge was put on a line of 16 across the zone, at right angles to those planes. As a check, the sums were repeated with lines of half as many, and with a Fourier series that is smoother from one line to the next, each time with other random shifts. That changes the given tables of Seebeck coefficients and conductivities by 4% or less, with a coefficient's size taken as at least 86 μV/K and at most 500. Any that it changes by over 5%, or doesn't give, is null, as is an axis's coefficient wherever its conductivity is. So is any mass or power factor that rests on one, or itself changes by over 10%, or whose best doping isn't settled. The values along an axis are null wherever it conducts under 2% as well as the best, since the fit's errors of a few meV can exceed the bands' own dispersion along it.", "The undoped values hang on the gap, and the coefficient above all on the assumption that electrons and holes have the same relaxation time. At 900 K they hold only for a perfect crystal, since a real one's defects can outnumber so few carriers. At 300 and 600 K so few carriers cross the gap that they aren't given.", "The values without an axis are for grains of all orientations side by side. In so low a symmetry the axes are the conductivity's principal ones, which are found anew at each doping and temperature. It can conduct under 5% as well along the third as it does at best, so the coefficient there is of little use.", "The highest power factor is sought among the dopings of 10¹⁷ to 10²¹ per cm³ that give the coefficient the carriers' own sign, and leave the Fermi level within 0.5 eV of the gap. At 900 K it is still rising at one of those limits. At 300 K its coefficient is under 100 μV/K in size, so the carriers' own conduction of heat would leave a poor thermoelectric."]}, "run_times": {"this_property": ["r²SCAN single point, 2 runs (12 atoms): 11 s (36 k-points) and 16 s (120 k-points) on 4 vCPUs (AMD EPYC).", "r²SCAN single point with band energies (12 atoms, 36 k-points, bands at 94 k-points): 16 s on 16 vCPUs (AMD EPYC).", "r²SCAN single point with band energies, 3 runs (12 atoms, 36 k-points): from 13 s (bands at 11 k-points) to 17 s (bands at 33 k-points) on 4 vCPUs (AMD EPYC), summing to 45 s.", "r²SCAN+SOC single point with band energies, 11 runs (12 atoms, 36 k-points): from 13 s (bands at 8 k-points) to 77 s (bands at 134 k-points) on 16 vCPUs, summing to 6.1 min.", "Gaussian-process model of a hybrid's correction to the bands, 3 runs: 3 to 4 s each on 4 vCPUs (AMD EPYC), summing to 10 s.", "HSE06+SOC single point with band energies, 2 runs (12 atoms, 12 k-points, light settings): 76 s (bands at 18 k-points) and 4.7 min (bands at 22 k-points) on 16 vCPUs.", "r²SCAN+SOC single point with band energies, 10 runs (12 atoms, 36 k-points): from 43 s to 1.9 min (both of those: bands at 134 k-points) on 16 vCPUs (Intel Xeon), summing to 15 min.", "BoltzTraP2, band interpolation and Boltzmann transport, 3 runs (12 atoms, 8 bands): from 48 s to 1.7 min (both of those: 2,061 irreducible k-points) on 4 vCPUs (AMD EPYC), summing to 3.5 min.", "BoltzTraP2, band interpolation and search for valleys (12 atoms, 8 bands, 729 irreducible k-points): 22 s on 4 vCPUs (AMD EPYC).", "Together these used 7.6 vCPU-hours."]}}